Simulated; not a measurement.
{"formula": "Rb2TlBr5", "space_group": "I4mm", "property": "Bader charges", "method": {"name": "r²SCAN+rVV10, with Bader's analysis of the density", "program": "our DFT code", "known_error": "In our tests on over 100 crystals, our DFT code's and VASP's mean charges of an element differed by 0.01 e in the median, and by about 0.3 e at most, in perchlorates, where our DFT code's match a calculation with all the electrons."}, "notes": ["Sites are numbered by element in the order of the structure's list, and are given only where an element's atoms differ by 0.05 e or more.", "A Bader charge is not an oxidation state: in a salt it's usually smaller, and in an alloy it also counts how the atoms share the space.", "Our own script averages the atoms' charges, and gives any maximum of the density on a bond between two like atoms of a non-metal or metalloid to those atoms.", "The values leave out spin–orbit coupling.", "The remaining notes are on the crystal's structure and ground state.", "The gap of a halide in r²SCAN+rVV10 is typically 25 to 35% too narrow, by our tests."], "caution": "The crystal's structure or ground state is in some doubt; see the notes after the results.", "values": {"mean_charges_e": {"Rb": 0.88, "Tl": 1.08, "Br": -0.57}, "charges_of_unlike_sites_e": {"Br1": -0.5, "Br2": -0.58}, "mean_basin_volumes_Å3": {"Rb": 30.9, "Tl": 21.7, "Br": 40.6}}, "structure": {"cell": {"a": 8.034, "c": 9.5}, "sites": [["Rb", "4b", 0, 0.5, 0], ["Tl", "2a", 0, 0, 0.2061], ["Br", "2a", 0, 0, 0.933], ["Br", "8c", 0.234, 0.234, 0.2582]], "relaxed_in": "r²SCAN+rVV10", "starting_structure": "a calculated one from the Alexandria database"}, "ground_state": {"method": "r²SCAN+rVV10", "program": "our DFT code", "energy_above_hull_meV_per_atom": 46, "magnetic_order": "none"}, "notes_on_the_results": {"notes": ["The basins leave out 7% of the cell, where the density is under 0.001 electrons per bohr³.", "The remaining notes are on the crystal's structure and ground state.", "Another structure of this formula, one built by analogy with a form of Cs₂TlBr₅, in space group Pnma, lies 40 meV per atom below the crystal."]}, "run_times": {"this_property": ["Our DFT code, r²SCAN+rVV10 single point with Bader charges (8 atoms, 5×5×5 k-mesh): 48 s on 4 vCPUs (Intel Xeon)."]}}